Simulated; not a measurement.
{"formula": "Sc3Bi2Se", "space_group": "Fddd", "property": "plasma frequency and Fermi velocity", "method": {"name": "r²SCAN", "program": "The DFT code and BoltzTraP2 26.3.1", "known_error": "In our tests on 28 metals, its plasma frequencies missed the measured ones by 13% in the median and were mostly too high, most of all in the magnets Fe and FeSn, at 1.7 and 2.6 times the measured."}, "notes": ["BoltzTraP2 interpolated the bands from 1151 irreducible k-points. The sums over the Fermi surface are at 300 K, without spin–orbit coupling. The plasma frequency is Drude's, unscreened. All electrons are taken to have one mean free path λ, which isn't calculated. Correlations that make electrons heavier are left out."], "values": {"plasma_frequency_eV": 3.05, "rms_fermi_velocity_1e5_m_per_s": 4.57, "resistivity_times_mean_free_path_1e-16_ohm_m2": 25.1, "lowest_plasma_frequency_eV": 2.87, "highest_plasma_frequency_eV": 3.18, "resistivity_times_mean_free_path_along_best_axis_1e-16_ohm_m2": 22.9, "resistivity_times_mean_free_path_along_worst_axis_1e-16_ohm_m2": 28.8}, "structure": {"origin_choice": 2, "cell": {"a": 8.266, "b": 11.684, "c": 24.649}, "sites": [["Sc", "16e", 0.3572, 0.125, 0.125], ["Sc", "32h", 0.117, 0.369, 0.2115], ["Bi", "16g", 0.125, 0.125, 0.3769], ["Bi", "16g", 0.125, 0.125, 0.5439], ["Se", "16g", 0.125, 0.125, 0.0416]], "relaxed_in": "r²SCAN", "starting_structure": "a calculated one from the Alexandria database"}, "ground_state": {"method": "r²SCAN", "program": "dft", "energy_above_hull_meV_per_atom": 47, "magnetic_order": "none"}, "notes_on_the_results": {"notes": ["The plasma frequency is 3.18 eV along b, 3.09 along a and 2.87 along c, with a root mean square of 3.05. On their own k-mesh, these sums have 0.42 states per eV and atom at the Fermi level.", "The resistivity times λ is 22.9 × 10⁻¹⁶ Ω m² along b, 24.3 along a and 28.8 along c, with a harmonic mean of 25.1."]}, "run_times": {"this_property": ["r²SCAN single point with band energies, 2 runs (24 atoms, 96 k-points): 94 s (bands at 30 k-points) and 3.8 min (bands at 70 k-points) on 4 vCPUs (Intel Xeon).", "r²SCAN single point with band energies, 7 runs (24 atoms, 96 k-points): from 71 s (bands at 456 k-points) to 3.1 min (bands at 320 k-points) on 16 vCPUs, summing to 16 min.", "r²SCAN single point with band energies (24 atoms, 96 k-points, bands at 175 k-points): 4 s on one H100 GPU.", "BoltzTraP2, band interpolation and Boltzmann transport, 5 runs (24 atoms, 10 bands): from 2 s (30 irreducible k-points) to 7 s (1,151 irreducible k-points) on 4 vCPUs (Intel Xeon), summing to 19 s.", "Together these used 4.6 vCPU-hours and 4 s of an H100."]}}